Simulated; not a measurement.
{"formula": "SrScGa", "space_group": "P4/nmm", "property": "Bader charges", "method": {"name": "r²SCAN, with Bader's analysis of the density", "program": "our DFT code", "known_error": "In our tests on over 100 crystals, our DFT code's and VASP's mean charges of an element differed by 0.01 e in the median, and by about 0.3 e at most, in perchlorates, where our DFT code's match a calculation with all the electrons."}, "notes": ["A Bader charge is not an oxidation state: in a salt it's usually smaller, and in an alloy it also counts how the atoms share the space.", "Our own script averages the atoms' charges, and gives any maximum of the density on a bond between two like atoms of a non-metal or metalloid to those atoms.", "The remaining notes are on the crystal's structure and ground state.", "In an intermetallic compound, boride, carbide or silicide of a transition metal, the gap in r²SCAN can be too wide as well as too narrow."], "values": {"mean_charges_e": {"Sr": 1.25, "Sc": 1.38, "Ga": -2.63}, "mean_basin_volumes_Å3": {"Sr": 23.9, "Sc": 14.4, "Ga": 47.7}}, "structure": {"origin_choice": 2, "cell": {"a": 4.881, "c": 7.221}, "sites": [["Sr", "2c", 0.25, 0.25, 0.3605], ["Sc", "2a", 0.75, 0.25, 0], ["Ga", "2c", 0.25, 0.25, 0.8073]], "relaxed_in": "r²SCAN", "starting_structure": "a calculated one from the Alexandria database"}, "ground_state": {"method": "r²SCAN", "program": "our DFT code", "energy_above_hull_meV_per_atom": 8, "magnetic_order": "none"}, "run_times": {"this_property": ["Our DFT code, r²SCAN single point with Bader charges (6 atoms, 216 k-points): 8 s on 4 vCPUs (AMD EPYC)."]}}